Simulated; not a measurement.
{"fragment": "Zr(CH3NCH2)(N(CH3)2)", "formula": "ZrC4H11N2", "face": "ZrSi₂(021)", "about": "Part of a network of reactions for the thermal atomic layer deposition of ZrSi2 on itself. The slab was cut from the crystal at rev-vdW-DF2's lattice (a = 3.698, b = 14.789, c = 3.674 Å), and is 8.9 Å thick, with its lowest 56% of atoms held and Si outermost. In rev-vdW-DF2 it had the lowest surface energy, by only 2.8%, of 36 endings of 9 low-index faces that aren't polar, each in its smallest cell, at chemical potentials midway between those of the film's equilibria with its two neighbouring solids. In rev-vdW-DF2's tests of this slab with Cl, CO and an adatom, a finer k-mesh than the energies' moved an energy of adsorption by up to 0.02 eV (1.3%), a wider cell (where the site was the same) by 0.03 eV (2.3%), and more held layers by 0.10 eV (7.1%), where the percentages are of those energies' mean size. By rev-vdW-DF2's static energies this ending would take up more Si even at the film's Si-poor limit, so a lone fragment here binds to a face that would probably be partly covered.", "method": "Plane-wave PAW DFT. rev-vdW-DF2 made the structures and vibrations, from starts that learned potentials proposed, and r²SCAN+rVV10, optB88-vdW and RPBE are single points on those structures. optB88-vdW is close kin to rev-vdW-DF2, so their agreement shows little, and RPBE has no dispersion, so it binds large fragments too weakly. A star marks what is adsorbed. Each fragment is alone in its cell on a clean face, where a film that grows is crowded and rough. Energies are electronic, with no zero-point energy unless they say so. The slab is Zr18Si36, with its lowest 30 atoms held, in a cell of 0.92 nm² by 27.5 Å, with a dipole correction. Its k-mesh is 2×2 shifted for structures and 3×3 for energies, which are extrapolated from a Gaussian smearing of 0.2 eV. Each energy had a search for lower electronic states. rev-vdW-DF2's also tested for a magnet, and the other methods have spin only where it found one. Free molecules and solids were relaxed in rev-vdW-DF2 too, in cells and meshes of their own, and each method has one cutoff for them and the slab. Atoms count as bonded within 1.22 times the sum of their covalent radii plus 0.1 Å, and hollows of different stacking aren't told apart. Wavenumbers are with the slab held still, so by the reduced mass the stretch of a bond to one of its atoms is too low, by up to about half where that atom is much the lighter.", "search": "The learned potential PET-MAD relaxed 112 starts, which were made by docking it at random sites. It then tried 96 changes to the lowest. Another learned potential relaxed 144 more starts. DFT relaxed 5 of the proposed structures.", "known_errors": ["Against 9 binding energies of H, O and small molecules on Ru, Rh and Ir, derived from measurements, the mean absolute error was 0.33 eV (29% of the mean size) in rev-vdW-DF2, 0.49 (43%) in r²SCAN+rVV10, 0.33 (29%) in optB88-vdW and 0.29 (25%) in RPBE. In rev-vdW-DF2, all of them were too strong. RPBE's error is mostly that of NH₃ and two alkanes, which it binds too weakly or not at all. In rev-vdW-DF2, 7 differences between them of over 0.2 eV (0.61 on average) were 25% off, and 100% had the right sign. So rev-vdW-DF2 missed our pass mark (0.2 eV and 25%, with differences under 50% off and 85% right in sign). Trends between faces are barely tested. No measured case had a halogen, a precursor or a large ligand, or was on Mo or a compound.", "In all 26 whole reactions that were checked against tabulated enthalpies (of metal halides, carbonyls and RuO₄), all four methods put the way from the gaseous precursor to the film too far uphill, by a mean 1.6 to 1.9 eV a molecule (47% to 57% of the mean size). Their spread doesn't show this error, and how it's shared among the steps is unknown.", "A random 75 early fragments were searched again, about three times as hard and from another seed. In rev-vdW-DF2 that found a state over 0.1 eV lower (3% of a mean formation energy) in 6 of them, by at most 0.8 eV. The larger ones among them had had about 50 to 65 starts on PET-MAD, where later ones have 112."], "formation_energy_eV": {"reaction": "Zr(solid) + 4 CH4(g) + 2 NH3(g) → Zr(CH3NCH2)(N(CH3)2)* + 5.5 H2(g)", "rev-vdW-DF2": 1.19, "r²SCAN+rVV10": 1.47, "optB88-vdW": 1.1, "RPBE": 3.28, "range": "2.18 eV, 124% of their mean size (0.37 eV without RPBE)", "signs": "agree"}, "in_rev-vdW-DF2": {"bonded": "Zr to 4 Si and 2 Zr; C to 1 Zr; H to 1 Zr; N to 1 Si", "bonds_to_the_slab_Å": {"Zr1–Si(s)": [2.7, 3.0, 3.02, 3.21], "Zr1–Zr(s)": [3.13, 3.21], "C2–Zr(s)": [2.51], "H4–Zr(s)": [2.34], "N5–Si(s)": [1.85]}, "own_bonds_Å": {"Zr1–C2": 2.33, "Zr1–N5": 2.24, "C2–N5": 1.45, "N5–C6": 1.47, "Zr1–C10": 2.73, "Zr1–N14": 2.03, "C10–N14": 1.45, "N14–C15": 1.45}, "bader_charge_e": -0.02, "bader_charges_e": {"Zr1": 1.72, "C2": -0.17, "N5": -1.44, "C6": 0.31, "C10": 0.31, "N14": -1.16, "C15": 0.36}, "work_function_eV": {"clean": 4.95, "with_it": 3.57}, "d_band_centre_of_the_bonded_atoms_when_clean_eV": 1.31, "largest_move_of_a_slab_atom_Å": 0.27, "poses_and_their_eV_above_it_on_the_structures_mesh": [["Zr to 4 Si and 2 Zr; C to 1 Zr; H to 1 Zr; N to 1 Si", 0.0], ["Zr to 3 Si and 3 Zr; C to 1 Si; H to 1 Zr; N to 1 Zr", 0.03], ["Zr to 4 Si and 2 Zr; C to 1 Si; N to 1 Zr", 0.1]], "structure_Å": "Zr1 0.00 0.00 1.02; C2 -1.59 -1.69 1.23; H3 -1.97 -1.46 2.24; H4 -2.33 -2.39 0.76; N5 -0.25 -2.22 1.23; C6 0.21 -3.05 2.35; H7 0.01 -2.54 3.30; H8 -0.32 -4.02 2.34; H9 1.29 -3.24 2.25; C10 1.25 0.48 3.40; H11 1.74 -0.28 2.74; H12 1.06 -0.02 4.36; H13 2.02 1.27 3.54; N14 0.04 0.99 2.78; C15 -0.59 2.08 3.50; H16 -0.90 1.76 4.52; H17 0.10 2.94 3.62; H18 -1.48 2.42 2.96; Si(s) 0.44 -0.41 -1.94; Zr(s) -2.23 -0.96 -1.08; Zr(s) -0.12 2.23 -1.18; Si(s) 2.17 0.69 -0.43; Si(s) 0.16 -2.55 -0.54; Si(s) -2.58 1.63 0.02"}, "run_times": ["a search for a fragment's poses with the learned potential PET-MAD (72 atoms): 406 s on 16 vCPUs (Intel Xeon).", "relaxations with a learned potential, and not DFT (72 atoms): 28 s on one shared H100.", "rev-vdW-DF2 relaxation of a slab, 6 runs (54 to 72 atoms): 18 to 682 s each on 16 vCPUs (AMD EPYC, Intel Xeon).", "rev-vdW-DF2 single point on a slab, with a search for lower electronic states, 4 runs (54 to 72 atoms): 10 to 330 s each on 16 vCPUs (AMD EPYC, Intel Xeon).", "r²SCAN+rVV10 single point on a slab, with a search for lower electronic states, 2 runs (54 to 72 atoms): 112 to 227 s each on 16 vCPUs (AMD EPYC, Intel Xeon).", "optB88-vdW single point on a slab, with a search for lower electronic states, 2 runs (54 to 72 atoms): 35 to 75 s each on 16 vCPUs (Intel Xeon).", "RPBE single point on a slab, with a search for lower electronic states, 2 runs (54 to 72 atoms): 17 to 42 s each on 16 vCPUs (AMD EPYC, Intel Xeon).", "rev-vdW-DF2 force constants of an adsorbate by finite differences in the DFT code, 3 runs (72 atoms): 353 to 431 s each on 16 vCPUs (AMD EPYC, Intel Xeon)."]}